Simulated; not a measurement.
{"formula": "KV3Sb5", "space_group": "P6/mmm", "property": "magnetic ground state among collinear orders", "method": {"name": "r²SCAN+rVV10", "program": "dft", "known_error": "On metals of V to Ni other than oxides and halides in our tests, it told rightly whether a magnet has a net moment or is an antiferromagnet in 82 of 96, made strong magnets' net moments 14% too large on average, and gave moments to 13 of 22 that have no magnetic order. Its competing phases and elements may have used one too. Put on one zero, their energies agreed within 0.13 meV per atom in nine of ten, but about one magnetic run in fifty ended in another state."}, "notes": ["The moments are spins alone, and a site's is that within a sphere whose radius is about 0.4 of its atom's shortest bond.", "The values with spin–orbit coupling rest on a further run, with no atom moved and the spins started along c. All the others leave it out.", "The polarisation is averaged over about 0.1 eV.", "Moments that are too large can reverse the polarisation's sign, as they do in iron.", "In our tests, without rVV10, r²SCAN made most magnetic metals' net moments too large, a few by over half. A weak moment can be several times too large, and even a large one may not be real."], "caution": "Some of these results are doubtful; see the notes after them.", "values": {"magnetic_order": "ferrimagnetic", "kind_of_order_is_decided_in_this_method": false, "net_moment_μB_per_formula_unit": 0.47, "magnetisation_T": 0.023, "site_moments_μB": {"V": [0.83, -1.18]}, "spin_polarisation_at_fermi_level_percent": 32, "with_spin_orbit": {"sizes_of_spin_moments_μB": {"V": {"from": 0.85, "to": 1.21}}, "net_spin_moment_μB_per_formula_unit": 0.49}, "without_it_on_the_same_k_points": {"sizes_of_spin_moments_μB": {"V": {"from": 0.86, "to": 1.21}}, "net_spin_moment_μB_per_formula_unit": 0.51}, "list_of_orders": [{"order": "the ground state's order (spins opposed in 2/3 of the V–V pairs at 2.72 Å and none at 8.99 Å)", "energy_meV_per_magnetic_atom": -38}, {"order": "spins opposed in all of the V–V pairs at 2.72 Å and all at 8.99 Å (0.7 μB on only 2/3 of the V)", "energy_meV_per_magnetic_atom": -6.8}, {"order": "spins opposed in none of the V–V pairs at 2.72 Å and all at 8.99 Å (0.2 μB on V)", "energy_meV_per_magnetic_atom": -1.8}, {"order": "parallel spins (0.2 μB on V)", "energy_meV_per_magnetic_atom": 0}]}, "structure": {"cell": {"a": 5.446, "c": 9.036}, "sites": [["K", "1a", 0, 0, 0], ["V", "3g", 0.5, 0, 0.5], ["Sb", "1b", 0, 0, 0.5], ["Sb", "4h", "1/3", "2/3", 0.2465]], "relaxed_in": "r²SCAN+rVV10", "starting_structure": "a calculated one from the Open Quantum Materials Database"}, "ground_state": {"method": "r²SCAN+rVV10", "program": "dft", "energy_above_hull_meV_per_atom": 25}, "notes_on_the_results": {"notes": ["By their coarse meshes of k-points, the list's energies can be several meV off.", "The magnetic order is undecided, since most of the net moment is that of V spins, alone or in chains or layers, on which the other spins' couplings largely cancel, and no order was obtained that differs only in that these alternate. The values are for the one that ends lowest. Spins are opposed in 2/3 of the V–V pairs at 2.72 Å.", "This is the lowest state found from seven collinear starts. The list's distances and energies, per V, are from rougher runs with fewer k-points, on the structure relaxed from parallel spins. With the two compared states relaxed and with the full k-points, this state lies 41 meV per V below parallel spins. The list leaves out the state without moments, which lies at +2.9.", "This order opposes as many of the nearest spins as it can, but they form triangles, whose three spins can't all be opposed. So a non-collinear order, which this search leaves out, may be lower.", "In its magnetic order, a distortion strains the crystal by up to 0.5% and shifts atoms by up to 0.01 Å, which is averaged out in the structure that is given."]}}